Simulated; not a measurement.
{"formula": "Mg17CuZn11", "space_group": "Cm", "property": "relaxed structure and formation energy", "method": {"name": "r²SCAN", "program": "dft", "known_error": "On alloys and other crystals with few anions or none in our tests, it missed measured formation enthalpies by 0.05 eV per atom and volumes by 1.5% on average. Its competing phases and elements may have used any of our builds. Put on one zero, their energies agreed within 0.13 meV per atom in nine of ten, but about one magnetic run in fifty ended in another state."}, "notes": ["A learned potential took the relaxation's first steps, and DFT finished it. No distortion of lower symmetry was looked for, except any that an order of spins or orbitals brings, so the crystal may be unstable against one.", "The hull is built from a list of measured and predicted phases of these elements, in the same method. Most of those were relaxed by a learned potential and then loosely by DFT, which in a few left the potential's cell as it was.", "In our tests the cohesive energies of 22 transition metals missed by 0.4 eV per atom on average, and a compound carries its elements' errors in proportion.", "The states at the Fermi level are averaged over about 0.1 eV.", "A label such as Mg1 counts that element's sites, in the structure's order.", "The formation energy is relative to hcp Mg, fcc Cu and hcp Zn.", "Our list of phases has no other structure of this formula, so none was compared."], "structure": {"cell": {"a": 10.146, "b": 14.353, "c": 8.78, "beta": 125.23}, "sites": [["Mg", "2a", 0, 0, 0], ["Mg", "2a", 0.0015, 0, 0.3462], ["Mg", "2a", 0.3163, 0, 0.0541], ["Mg", "2a", 0.3497, 0, 0.6871], ["Mg", "2a", 0.6098, 0, 0.6276], ["Mg", "4b", 0.0199, 0.3015, 0.6595], ["Mg", "4b", 0.0431, 0.3589, 0.3416], ["Mg", "4b", 0.2003, 0.199, 0.028], ["Mg", "4b", 0.331, 0.3304, 0.346], ["Mg", "4b", 0.3451, 0.3443, 0.7346], ["Mg", "4b", 0.4427, 0.1595, 0.9421], ["Cu", "2a", 0.8199, 0, 0.5212], ["Zn", "2a", 0.6389, 0, 0.171], ["Zn", "4b", 0.0924, 0.0915, 0.7046], ["Zn", "4b", 0.1852, 0.1832, 0.528], ["Zn", "4b", 0.2275, 0.4077, 0.978], ["Zn", "4b", 0.2768, 0.0897, 0.3426], ["Zn", "4b", 0.4967, 0.3179, 0.1573]], "relaxed_in": "r²SCAN", "before_relaxation": {"source": "a calculated one from the Alexandria database", "space_group": "Cm", "cell": {"a": 10.25, "b": 14.47, "c": 8.853, "beta": 124.75}, "sites": [["Mg", "2a", 0, 0, 0], ["Mg", "2a", 0.0002, 0, 0.3452], ["Mg", "2a", 0.3156, 0, 0.0533], ["Mg", "2a", 0.3426, 0, 0.6813], ["Mg", "2a", 0.6101, 0, 0.6298], ["Mg", "4b", 0.0176, 0.3018, 0.6584], ["Mg", "4b", 0.0426, 0.3591, 0.3418], ["Mg", "4b", 0.1999, 0.1994, 0.027], ["Mg", "4b", 0.3315, 0.3314, 0.347], ["Mg", "4b", 0.3435, 0.3439, 0.7343], ["Mg", "4b", 0.4441, 0.1584, 0.9431], ["Cu", "2a", 0.8182, 0, 0.5212], ["Zn", "2a", 0.6384, 0, 0.1719], ["Zn", "4b", 0.0906, 0.0917, 0.7054], ["Zn", "4b", 0.1842, 0.1837, 0.5286], ["Zn", "4b", 0.228, 0.4072, 0.9779], ["Zn", "4b", 0.2757, 0.0902, 0.3407], ["Zn", "4b", 0.4966, 0.3179, 0.157]]}}, "values": {"formation_energy_eV_per_atom": -0.071, "energy_above_hull_meV_per_atom": 38, "cohesive_energy_eV_per_atom": 1.77, "band_gap_eV": 0.0, "states_at_fermi_level_per_eV_per_atom": 0.32, "unenhanced_sommerfeld_coefficient_mJ_per_K2_per_mol_of_atoms": 0.75, "density_g_per_cm3": 3.8, "volume_Å3_per_atom": 18.01, "magnetic_order": "none", "dimensions_of_bonding": 3, "is_polar": true, "nearest_neighbours_Å": {"Cu–Zn": 2.51, "Zn–Zn": 2.58, "Mg–Cu": 2.78, "Mg–Zn": 2.79, "Mg–Mg": 2.93}, "neighbours": {"Mg1": "7 Mg at 2.94 to 3.43 Å, 8 Zn (6 at 2.97 and 2 at 3.48 Å) and 1 Cu at 3.49 Å", "Mg2": "4 Mg (2 at 2.99, 1 at 3.03 and 1 at 3.04 Å), 1 Cu at 3.00 Å and 11 Zn at 3.02 to 3.09 Å", "Mg3, Mg8 and Mg11": "5 Zn at 2.80 to 3.07 Å and 8 Mg (7 at 2.95 to 3.05 and 1 at 3.43 to 3.46 Å)", "Mg4": "7 Mg (4 at 2.95 to 3.04 and 3 at 3.41 to 3.43 Å) and 9 Zn (6 at 2.96 to 3.00 and 3 at 3.42 to 3.50 Å)", "Mg5": "1 Cu at 2.78 Å, 4 Zn (2 at 2.90 and 2 at 3.10 Å) and 8 Mg at 2.97 to 3.38 Å", "Mg6": "5 Zn at 2.79 to 3.07 Å and 8 Mg at 2.96 to 3.41 Å", "Mg7": "4 Zn (1 at 2.81, 2 at 2.90 and 1 at 2.99 Å), 8 Mg (7 at 2.93 to 3.05 and 1 at 3.48 Å) and 1 Cu at 3.06 Å", "Mg9": "1 Cu at 2.92 Å, 7 Mg at 2.93 to 3.48 Å and 8 Zn (5 at 2.93 to 2.98 and 3 at 3.46 to 3.51 Å)", "Mg10": "4 Zn at 2.81 to 3.12 Å, 1 Cu at 2.83 Å and 8 Mg at 2.94 to 3.34 Å", "Cu": "3 Zn (1 at 2.51 and 2 at 2.61 Å) and 9 Mg (8 at 2.78 to 3.06 and 1 at 3.49 Å) [distorted icosahedron]", "Zn1": "1 Cu at 2.51 Å, 2 Zn at 2.68 Å and 9 Mg (8 at 2.81 to 3.06 and 1 at 3.50 Å) [distorted icosahedron]", "Zn2": "2 Zn at 2.59 and 2.63 Å, 1 Cu at 2.61 Å and 9 Mg (8 at 2.82 to 3.07 and 1 at 3.48 Å) [distorted icosahedron]", "Zn3, Zn5 and Zn6": "3 Zn at 2.58 to 2.67 Å and 9 Mg (8 at 2.80 to 3.11 and 1 at 3.46 to 3.51 Å) [distorted icosahedron]", "Zn4": "3 Zn (1 at 2.58, 1 at 2.65 and 1 at 2.68 Å) and 9 Mg at 2.79 to 3.42 Å [distorted icosahedron]"}, "lowest_mixture_of_other_formulas": [{"formula": "MgZn2", "space_group": "P6_3/mmc", "share_of_atoms": 0.414, "formation_energy_eV_per_atom": -0.165, "structure_is_from": "the Materials Project"}, {"formula": "Mg", "share_of_atoms": 0.379}, {"formula": "Mg2CuZn3", "space_group": "R-3m", "share_of_atoms": 0.207, "formation_energy_eV_per_atom": -0.198, "structure_is_from": "Alexandria"}], "energy_above_that_mixture_meV_per_atom": 38}, "notes_on_the_results": {"notes": ["No lower state came from starting with parallel spins."]}, "run_times": {"relaxation_and_ground_state": ["The learned potential PET-MAD, first guess at the structure, which DFT may not use (29 atoms): 14 s on 4 vCPUs (Intel Xeon).", "r²SCAN single point, 5 runs (29 atoms): from 19 s (4×4×4 k-mesh, light settings) to 52 s (4×4×4 k-mesh, spin-polarised, light settings) on 16 vCPUs (Intel Xeon), summing to 3.0 min.", "r²SCAN relaxation, 2 runs (29 atoms, 4 steps): 36 s (72 k-points) and 2.2 min (192 k-points) on 16 vCPUs (Intel Xeon).", "r²SCAN single point with band energies (29 atoms, 96 k-points, bands at 145 k-points): 2.2 min on 16 vCPUs (Intel Xeon).", "Together these used 2.1 vCPU-hours."]}}